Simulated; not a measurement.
{"formula": "NaBiWO4(SeO4)", "space_group": "I-4", "property": "relaxed structure and formation energy", "method": {"name": "r²SCAN", "program": "dft", "known_error": "On oxides and halides in our tests, it missed measured formation enthalpies by 0.07 eV per atom and volumes by 1% on average. Its competing phases and elements may have used any of our builds. Put on one zero, their energies agreed within 0.13 meV per atom in nine of ten, but about one magnetic run in fifty ended in another state."}, "notes": ["A learned potential took the relaxation's first steps, and DFT finished it. No distortion of lower symmetry was looked for, except any that an order of spins or orbitals brings, so the crystal may be unstable against one.", "The values with spin–orbit coupling rest on a further run, with no atom moved. All the others leave it out. In our tests on four compounds of Pb, formation energies lay 0.12 eV per atom below measured enthalpies on average without the coupling, and 0.03 below with it.", "The hull is built from a list of measured and predicted phases of these elements, in the same method. Most of those were relaxed by a learned potential and then loosely by DFT, which in a few left the potential's cell as it was.", "In our tests the cohesive energies of 22 transition metals missed by 0.4 eV per atom on average, and a compound carries its elements' errors in proportion.", "Without spin–orbit coupling, which lowers free atoms of Tl, Pb, Bi and Po, the cohesive energy is too high.", "A label such as O1 counts that element's sites, in the structure's order.", "Our list of phases has no other structure of this formula, so none was compared.", "With spin–orbit coupling a gap in r²SCAN is usually too narrow, so it needn't be nearer the real one than the gap without."], "values": {"formation_energy_eV_per_atom": -1.636, "energy_above_hull_meV_per_atom": 0, "cohesive_energy_eV_per_atom": 4.68, "band_gap_eV": 4.2, "gap_is_direct": true, "least_direct_gap_eV": 4.2, "density_g_per_cm3": 6.61, "volume_Å3_per_atom": 13.03, "magnetic_order": "none", "formation_energy_with_spin_orbit_eV_per_atom": -1.583, "band_gap_with_spin_orbit_eV": 3.4, "least_direct_gap_with_spin_orbit_eV": 3.55, "dimensions_of_bonding": 3, "is_polar": false, "nearest_neighbours_Å": {"Se–O": 1.65, "W–O": 1.79, "Bi–O": 2.4, "Na–O": 2.49}, "neighbours": {"Na": "8 O (4 at 2.49 and 4 at 2.56 Å) [NaO₈ triangular dodecahedron]", "Bi": "8 O (4 at 2.40 and 4 at 2.52 Å) [BiO₈ triangular dodecahedron]", "W": "4 O at 1.79 Å [WO₄ tetrahedron, angles 107 to 114°]", "Se": "4 O at 1.65 Å [SeO₄ tetrahedron]", "O1": "1 W at 1.79 Å, 1 Bi at 2.40 Å and 1 Na at 2.49 Å", "O2": "1 Se at 1.65 Å, 1 Bi at 2.52 Å and 1 Na at 2.56 Å"}, "shortest_distances_of_other_pairs_Å": {"Na–W": 3.68, "Na–Bi": 3.89, "Bi–W": 3.89}, "lowest_mixture_of_other_formulas": [{"formula": "Bi2W2O9", "space_group": "Pbcn", "share_of_atoms": 0.361, "formation_energy_eV_per_atom": -1.993, "structure_is_from": "the Materials Project"}, {"formula": "NaBi(SeO4)2", "space_group": "I-4", "share_of_atoms": 0.333, "formation_energy_eV_per_atom": -1.087, "structure_is_from": "OQMD"}, {"formula": "Na2SeO4", "space_group": "Fddd", "share_of_atoms": 0.194, "formation_energy_eV_per_atom": -1.49, "structure_is_from": "the Materials Project"}, {"formula": "WO3", "space_group": "Pbcn", "share_of_atoms": 0.111, "formation_energy_eV_per_atom": -2.313, "structure_is_from": "the Materials Project"}], "energy_above_that_mixture_meV_per_atom": -8}, "structure": {"cell": {"a": 5.202, "c": 11.557}, "sites": [["Na", "2a", 0, 0, 0], ["Bi", "2c", 0, 0.5, 0.25], ["W", "2b", 0, 0, 0.5], ["Se", "2d", 0, 0.5, 0.75], ["O", "8g", 0.1345, 0.2542, 0.4154], ["O", "8g", 0.1457, 0.7211, 0.8293]], "relaxed_in": "r²SCAN", "before_relaxation": {"source": "a calculated one from the Open Quantum Materials Database", "space_group": "I-4", "cell": {"a": 5.198, "c": 11.435}, "sites": [["Na", "2a", 0, 0, 0], ["Bi", "2c", 0, 0.5, 0.25], ["W", "2b", 0, 0, 0.5], ["Se", "2d", 0, 0.5, 0.75], ["O", "8g", 0.1416, 0.2561, 0.4151], ["O", "8g", 0.1502, 0.7223, 0.8319]]}}, "notes_on_the_results": {"notes": ["Through its 8 O, Na shares edges with 4 Bi, and corners with 4 W and 4 Se. Through its 8 O, Bi shares edges with 4 Na, and corners with 4 W and 4 Se. Through its 4 O, W shares corners with 4 Na and 4 Bi. Through its 4 O, Se shares corners with 4 Na and 4 Bi.", "The formation energy is relative to bcc Na, rhombohedral Bi, bcc W, trigonal Se and O₂ molecules.", "No moments survive from a start with parallel spins.", "The band gap is direct, at the zone-boundary point k = (0.5, 0, 0.5). The conduction bands are as low at a point near k = (0.4, 0.15, 0.06), to within 0.01 eV. Here k is in the reciprocal axes of the conventional cell.", "Without spin–orbit coupling, a wide gap in r²SCAN of an oxide of Bi is typically within about 10% of the measured edge of absorption."]}, "run_times": {"relaxation_and_ground_state": ["The learned potential PET-MAD, first guess at the structure, which DFT may not use (12 atoms): 15 s on 4 vCPUs (Intel Xeon).", "r²SCAN single point, 3 runs (12 atoms): from 4 s (36 k-points) to 14 s (245 k-points) on 4 vCPUs (AMD EPYC), summing to 30 s.", "r²SCAN relaxation (12 atoms, 75 k-points, 5 steps): 13 s on 4 vCPUs (AMD EPYC).", "r²SCAN single point with band energies, 3 runs (12 atoms, 75 k-points): from 6 s (bands at 15 k-points) to 18 s (bands at 82 k-points) on 4 vCPUs (AMD EPYC), summing to 38 s.", "r²SCAN+SOC single point with band energies (12 atoms, 36 k-points, bands at 9 k-points): 17 s on 4 vCPUs (AMD EPYC).", "r²SCAN+SOC single point with band energies (12 atoms, 36 k-points, with a search for the band edges over many further k-points): 8 s on 16 vCPUs (AMD EPYC).", "Together these used 9.7 vCPU-minutes."]}}